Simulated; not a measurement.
{"formula": "Ba4PNI2", "space_group": "P2/m", "property": "relaxed structure and formation energy", "method": {"name": "r²SCAN+rVV10", "program": "dft"}, "notes": ["A learned potential took the relaxation's first steps, and DFT finished it. No distortion of lower symmetry was looked for, except any that an order of spins or orbitals brings, so the crystal may be unstable against one.", "The values with spin–orbit coupling rest on a further run, with no atom moved. All the others leave it out.", "The hull is built from a list of measured and predicted phases of these elements, in the same method. Most of those were relaxed by a learned potential and then loosely by DFT, which in a few left the potential's cell as it was.", "A label such as Ba1 counts that element's sites, in the structure's order.", "Our list of phases has no other structure of this formula, so none was compared.", "The gap in r²SCAN+rVV10 is typically 20 to 30% too narrow, by our tests."], "values": {"formation_energy_eV_per_atom": -1.465, "energy_above_hull_meV_per_atom": 46, "cohesive_energy_eV_per_atom": 3.98, "band_gap_eV": 1.17, "gap_is_direct": false, "least_direct_gap_eV": 1.18, "density_g_per_cm3": 4.94, "volume_Å3_per_atom": 35.66, "magnetic_order": "none", "formation_energy_with_spin_orbit_eV_per_atom": -1.459, "band_gap_with_spin_orbit_eV": 1.16, "least_direct_gap_with_spin_orbit_eV": 1.17, "dimensions_of_bonding": 3, "is_polar": false, "nearest_neighbours_Å": {"Ba–N": 2.8, "Ba–P": 3.11, "Ba–I": 3.57}, "neighbours": {"Ba1": "2 N at 2.94 Å, 1 P at 3.11 Å and 3 I (1 at 3.58 and 2 at 3.71 Å) [BaN₂PI₃ octahedron, angles 74 to 99°]", "Ba2": "1 N at 2.80 Å, 2 P at 3.12 Å and 3 I (2 at 3.57 and 1 at 3.84 Å) [BaNP₂I₃ octahedron, angles 74 to 99°]", "P": "6 Ba (2 at 3.11 and 4 at 3.12 Å)", "N": "6 Ba (2 at 2.80 and 4 at 2.94 Å)", "I1": "6 Ba (4 at 3.71 and 2 at 3.84 Å)", "I2": "6 Ba (4 at 3.57 and 2 at 3.58 Å)"}, "shortest_distances_of_other_pairs_Å": {"Ba–Ba": 3.82}, "lowest_mixture_of_other_formulas": [{"formula": "Ba2NI", "space_group": "R-3m", "share_of_atoms": 0.5, "formation_energy_eV_per_atom": -1.312, "structure_is_by_analogy": true}, {"formula": "Ba2PI", "space_group": "R-3m", "share_of_atoms": 0.5, "formation_energy_eV_per_atom": -1.711, "structure_is_by_analogy": true}], "energy_above_that_mixture_meV_per_atom": 46}, "structure": {"cell": {"a": 7.698, "b": 4.468, "c": 8.699, "beta": 107.55}, "sites": [["Ba", "2m", 0.2892, 0, 0.8153], ["Ba", "2n", 0.2609, 0.5, 0.1874], ["P", "1a", 0, 0, 0], ["N", "1e", 0.5, 0.5, 0], ["I", "1f", 0, 0.5, 0.5], ["I", "1g", 0.5, 0, 0.5]], "relaxed_in": "r²SCAN+rVV10", "before_relaxation": {"source": "a calculated one from the Alexandria database", "space_group": "P2/m", "cell": {"a": 7.815, "b": 4.526, "c": 8.832, "beta": 107.53}, "sites": [["Ba", "2m", 0.289, 0, 0.8169], ["Ba", "2n", 0.2564, 0.5, 0.1873], ["P", "1a", 0, 0, 0], ["N", "1e", 0.5, 0.5, 0], ["I", "1f", 0, 0.5, 0.5], ["I", "1g", 0.5, 0, 0.5]]}}, "notes_on_the_results": {"notes": ["Through its 1 P, 2 N and 3 I, Ba1 shares edges with 12 Ba, and corners with 6 Ba (Ba–N/P/I–Ba 180°). Through its 2 P, 1 N and 3 I, Ba2 shares edges with 12 Ba, and corners with 6 Ba (Ba–N/P/I–Ba 180°).", "The formation energy is relative to bcc Ba, black P (measured enthalpies usually start from red P or else from white P, which lies higher), N₂ molecules and solid I₂.", "No moments survive from a start with parallel spins.", "The band gap is indirect, from the zone-boundary point k = (0.5, 0.5, −0.5) to Γ. The least direct gap lies at Γ. Here k is in the reciprocal axes of the conventional cell."], "on_the_method": {"known_error": "On compounds with a large volume per atom in our tests, it missed measured formation enthalpies by 0.06 eV per atom and volumes by 1.7% on average. Its competing phases and elements may have used any of our builds. Put on one zero, their energies agreed within 0.13 meV per atom in nine of ten, but about one magnetic run in fifty ended in another state."}}, "run_times": {"relaxation_and_ground_state": ["The learned potential PET-MAD, first guess at the structure, which DFT may not use (8 atoms): 9 s on 4 vCPUs (AMD EPYC).", "r²SCAN+rVV10 single point, 2 runs (8 atoms): 10 s (24 k-points) and 14 s (32 k-points, spin-polarised) on 4 vCPUs (Intel Xeon).", "r²SCAN+rVV10 relaxation (8 atoms, 32 k-points, 6 steps): 25 s on 4 vCPUs (Intel Xeon).", "r²SCAN+rVV10 relaxation (8 atoms, 140 k-points, 4 steps): 12 s on 16 vCPUs (Intel Xeon).", "r²SCAN+rVV10 single point with band energies (8 atoms, 32 k-points, bands at 96 k-points): 8 s on 16 vCPUs (Intel Xeon).", "r²SCAN+rVV10 single point with band energies, 2 runs (8 atoms, 32 k-points): 14 s (bands at 21 k-points) and 14 s (bands at 11 k-points) on 4 vCPUs (Intel Xeon).", "r²SCAN+rVV10+SOC single point with band energies (8 atoms, 24 k-points, bands at 11 k-points): 11 s on 16 vCPUs (Intel Xeon).", "Together these used 14 vCPU-minutes."]}}